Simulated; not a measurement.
{"formula": "Rb2HgI2F2", "space_group": "I4/mmm", "property": "effective masses", "method": {"name": "r²SCAN+rVV10 without spin–orbit coupling or phonons, as the bare bands' conductivity masses, averaged over each edge's carriers at 300 K", "program": "The DFT code and BoltzTraP2 26.3.1", "known_error": "We have no test on bands as narrow as its holes', whose masses depend strongly on the functional, and whose real carriers often hop as small polarons, while in our tests the electrons' masses of 12 semiconductors were 8% off HSE06's."}, "notes": ["A carrier's mass is the harmonic mean over directions.", "The distance to the next band is the least at one k-point, among the states within 0.1 eV of the edge.", "Spin–orbit coupling on its heavy atoms can change the masses markedly.", "Coordinates of k are in the reciprocal axes of the conventional cell.", "The remaining notes are on the crystal's structure and ground state.", "The gap of a halide in r²SCAN+rVV10 is typically 25 to 35% too narrow, by our tests.", "With spin–orbit coupling a gap in r²SCAN+rVV10 is usually too narrow, so it needn't be nearer the real one than the gap without."], "values": {"electron_mass_mₑ": 0.47, "electron_masses_by_direction_mₑ": {"in the ab plane": 0.68, "along c": 0.29}, "electron_density_of_states_mass_mₑ": 0.5, "effective_density_of_conduction_states_at_300_K_per_cm3": 8.8e+18, "conduction_bottom_at": "Γ", "distance_to_the_next_conduction_band_eV": 3.67, "hole_mass_mₑ": 3.2, "hole_masses_by_direction_mₑ": {"in the ab plane": 2.4, "along c": 9.7}, "hole_density_of_states_mass_mₑ": 6.4, "effective_density_of_valence_states_at_300_K_per_cm3": 4.1e+20, "valence_top_at": "zone-boundary point k = (0.5, 0.5, 0.5)", "distance_to_the_next_valence_band_eV": 0.0}, "structure": {"cell": {"a": 4.913, "c": 16.689}, "sites": [["Rb", "4e", 0, 0, 0.3978], ["Hg", "2a", 0, 0, 0], ["I", "4e", 0, 0, 0.1665], ["F", "4c", 0, 0.5, 0]], "relaxed_in": "r²SCAN+rVV10", "starting_structure": "a calculated one from the Alexandria database"}, "ground_state": {"method": "r²SCAN+rVV10", "program": "dft", "energy_above_hull_meV_per_atom": 0, "magnetic_order": "none"}, "run_times": {"this_property": ["r²SCAN+rVV10 single point with band energies, 2 runs (7 atoms, 75 k-points): 12 s (bands at 30 k-points) and 17 s (bands at 57 k-points) on 4 vCPUs (Intel Xeon).", "r²SCAN+rVV10 single point with band energies, 4 runs (7 atoms, 75 k-points): from 5 s (bands at 260 k-points) to 10 s (bands at 320 k-points) on 16 vCPUs (Intel Xeon), summing to 28 s.", "BoltzTraP2, band interpolation and Boltzmann transport (7 atoms, 4 bands, 497 irreducible k-points): 16 s on 4 vCPUs (AMD EPYC).", "Together these used 10 vCPU-minutes."]}}